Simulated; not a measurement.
{"formula": "AgInO2", "space_group": "R-3m", "property": "dielectric response", "method": {"name": "r²SCAN perturbation theory, at 0 K", "program": "dft", "known_error": "In our tests against measurements, in r²SCAN, electronic permittivities over 5, in transition metals' compounds, were typically 16% too high (12 crystals), and static ones under 20 in those compounds were 13% off (10, mostly measured at room temperature)."}, "notes": ["In our tests on crystals that have gaps under 1.5 eV and no Pb or Bi, the electronic permittivity was up to 40% off.", "The indices and the reflectance, at normal incidence, hold well below the gap and above the vibrations, and the polarisability is by Clausius and Mossotti's relation. A single permittivity is a mean over directions, and the single index and the reflectance follow from the mean electronic permittivity. The principal indices are listed lowest first, and the birefringence is their spread.", "Tensors have x along a and y in the plane of a and b, and a Born tensor is that of the atom at its site's listed position, with a row for each direction of the field.", "The listed frequencies are harmonic, at Γ and transverse, with each degenerate set given once. Stability away from Γ wasn't calculated.", "The remaining notes are on the crystal's structure and ground state.", "r²SCAN puts Cu's and Ag's filled d levels too high, so such a compound's gap is typically 0.8 to 1.5 eV too narrow, and can close."], "structure": {"cell": {"a": 3.284, "c": 18.951}, "sites": [["Ag", "3a", 0, 0, 0], ["In", "3b", 0, 0, 0.5], ["O", "6c", 0, 0, 0.11]], "relaxed_in": "r²SCAN", "starting_structure": "a measured one from the Crystallography Open Database"}, "values": {"static_permittivity": 8.47, "electronic_permittivity": 5.08, "ionic_permittivity": 3.39, "refractive_index": 2.25, "principal_refractive_indices": [2.205, 2.278, 2.278], "birefringence": 0.073, "reflectance_below_the_gap": 0.149, "electronic_polarisability_Å3_per_formula_unit": 8.12, "static_permittivity_tensor": [[9.0, 0, 0], [0, 9.0, 0], [0, 0, 7.41]], "electronic_permittivity_tensor": [[5.19, 0, 0], [0, 5.19, 0], [0, 0, 4.86]], "born_charges_e": [{"site": "Ag", "mean": 1.0, "tensor": [[0.5, 0, 0], [0, 0.5, 0], [0, 0, 1.99]]}, {"site": "In", "mean": 3.24, "tensor": [[3.49, 0, 0], [0, 3.49, 0], [0, 0, 2.74]]}, {"site": "O", "mean": -2.12, "tensor": [[-1.99, 0, 0], [0, -1.99, 0], [0, 0, -2.37]]}], "infrared_active_frequencies_cm-1": [81, 239, 364, 523], "permittivity_that_each_adds": [0.01, 0.04, 2.53, 0.8], "other_optical_frequencies_cm-1": [341, 611], "highest_polar_longitudinal_frequency_cm-1": 641}, "measured": ["Measured: highest zone-centre phonon 614 cm⁻¹ (3-layer polytype, powder, Raman)."], "ground_state": {"method": "r²SCAN", "program": "dft", "energy_above_hull_meV_per_atom": 0, "magnetic_order": "none"}, "notes_on_the_results": {"notes": ["Of the 3.39 that the ions add to the mean permittivity, 2.53 comes from the vibration at 364 cm⁻¹ (kinetic energy 81% O and 18% In) and 0.80 from that at 523 cm⁻¹ (87% O). The polar vibrations' mean frequency, weighted by what each adds and taken over inverse squares, is 389 cm⁻¹. That leaves out those under 364 cm⁻¹, which together add only 0.06.", "The lowest optical vibration's kinetic energy is 57% Ag and 37% In, and the highest one's 100% O.", "The structure's symmetry forbids piezoelectricity."]}, "run_times": {"this_property": ["r²SCAN DFPT Γ-point phonons, permittivity and Born charges with their ground state (4 atoms, 256 k-points, 256-point k-mesh for the field's response in a reduced basis): 5.4 min on 4 vCPUs (Intel Xeon)."]}}